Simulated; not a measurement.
{"formula": "Sm2MnGa6", "space_group": "Fm-3m", "property": "electric field gradients and quadrupole couplings", "method": {"name": "r²SCAN", "program": "our DFT code", "known_error": "In our tests on 74 crystals, none a known magnet or with a U, 83 quadrupole couplings lay typically 10% from the measured ones, but small ones can be far off, and in four salts with nearly degenerate d orbitals Fe's Mössbauer splittings were mostly 1.6 to 3 times too large."}, "notes": ["The gradients are for atoms at rest. Vzz is the tensor's principal value of largest size. A coupling is the size of eQVzz/h, for the isotope's tabulated quadrupole moment Q (Stone, IAEA, INDC(NDS)-0833, 2021).", "The gradients are those of the magnetic state, whose order, uneven filling of the orbitals or slight distortion can give a site a gradient or an asymmetry that the structure's symmetry forbids. Where it makes a site's atoms differ, the largest is given. An NQR line leaves out the hyperfine field of that order, which would split it.", "In our tests on five metals of lanthanides with 4f in the core, each relaxed in both codes, our DFT code's and VASP's gradients at atoms other than the lanthanide and Pt differed by up to a quarter, and small ones and their asymmetries by more.", "Any hyperfine field from the 4f moments of Sm is left out.", "The remaining notes are on the crystal's structure and ground state.", "Sm is calculated as trivalent, with its 4f electrons held in the core, so their moment and levels are left out. Its PAW file is pslibrary's, regenerated with an added f projector that was set by agreement with VASP.", "r²SCAN can give a metal moments that are too large, or that the real one lacks, and can choose the wrong order."], "structure": {"cell": {"a": 8.806}, "sites": [["Sm", "8c", 0.25, 0.25, 0.25], ["Mn", "4a", 0, 0, 0], ["Ga", "24e", 0.2842, 0, 0]], "relaxed_in": "r²SCAN", "starting_structure": "a calculated one from the Materials Project"}, "values": {"sites": {"Sm": {"Vzz_1e21_V_per_m2": 0.0}, "Mn": {"Vzz_1e21_V_per_m2": 0.0}, "Ga": {"Vzz_1e21_V_per_m2": -1.22, "asymmetry": 0.0, "Vzz_axis": "along ⟨100⟩ (towards a neighbouring Mn)", "isotope": "69Ga", "quadrupole_coupling_size_MHz": 5.06, "highest_NQR_line_MHz": 2.53}}}, "ground_state": {"method": "r²SCAN", "program": "our DFT code", "energy_above_hull_meV_per_atom": 0, "magnetic_order_without_4f_moments": "ferromagnetic"}, "notes_on_the_results": {"notes": ["Among the atoms of Ga, Vzz lies along 3 different directions.", "By Löwdin's projections, Ga's p orbital along the axis of Vzz holds 0.75 electrons, and the two across it 0.73 each on average. These counts move charge from anions to cations, so they compare only between sites with like neighbours, and to about 0.03 electron. In our tests an imbalance of under 0.2 electron followed the gradient poorly."]}, "run_times": {"this_property": ["Our DFT code, r²SCAN single point with electric field gradients (9 atoms, 13×13×13 k-mesh, spin-polarised): 16 s on 16 vCPUs (AMD EPYC).", "Our DFT code, r²SCAN single point with electric field gradients (9 atoms, 10×10×10 k-mesh, spin-polarised): 37 s on 4 vCPUs (AMD EPYC).", "Our DFT code, r²SCAN single point (9 atoms, 8×8×8 k-mesh, spin-polarised): 19 s on 4 vCPUs (AMD EPYC).", "Together these used 8.0 vCPU-minutes."]}}